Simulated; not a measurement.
{"formula": "Pb7O4(BO3)Br3", "space_group": "C2/c", "property": "relaxed structure and ground state", "method": {"name": "RPBE", "program": "dft", "in_general": "The crystal is relaxed with density functional theory in a plane-wave PAW code, using RPBE, a GGA functional, with spin. DFT starts from a learned potential's guess (PET-MAD or PET-OMat) where that lies near the starting structure, and from the starting structure too where the guess goes far. A few collinear magnetic orders are tried wherever a moment survives, and the relaxation keeps the starting symmetry unless such an order lowers it. All this is at 0 K, for perfectly ordered crystals, without zero-point energy, spin–orbit coupling, a Hubbard U or long-range dispersion forces.", "caveats": ["Spin–orbit coupling, which is left out, may narrow this gap. In our tests on 186 insulators with lead, pooled over methods from PBE and r²SCAN to hybrids and G₀W₀, it took 0.3 eV off the gap in the median, and up to 1.4."]}, "values": {"volume_Å3_per_atom": 25.82, "density_g_per_cm3": 6.48, "formation_energy_eV_per_atom": -1.247, "band_gap_eV": 2.43, "least_direct_gap_eV": 2.46, "magnetic_order": "none"}, "structure": {"cell": {"a": 17.698, "b": 9.26, "c": 23.003, "beta": 99.45}, "sites": [["Pb", "8f", 0.0308, 0.1521, 0.9535], ["Pb", "8f", 0.0369, 0.2439, 0.1106], ["Pb", "8f", 0.1052, 0.4633, 0.5151], ["Pb", "8f", 0.1088, 0.3713, 0.6734], ["Pb", "8f", 0.1576, 0.2381, 0.286], ["Pb", "8f", 0.18, 0.0719, 0.5774], ["Pb", "8f", 0.243, 0.1592, 0.856], ["B", "8f", 0.2156, -0.0185, 0.7154], ["O", "8f", 0.0142, 0.3474, 0.0183], ["O", "8f", 0.063, 0.0449, 0.0519], ["O", "8f", 0.0993, 0.2627, 0.585], ["O", "8f", 0.137, 0.4282, 0.1202], ["O", "8f", 0.1903, 0.1474, 0.1864], ["O", "8f", 0.2304, 0.0259, 0.2777], ["O", "8f", 0.2239, 0.108, 0.6854], ["Br", "4c", 0.25, 0.25, 0], ["Br", "4e", 0, 1.0583, 0.25], ["Br", "8f", 0.0594, 0.4477, 0.8486], ["Br", "8f", 0.1713, 0.1474, 0.4155]], "relaxed_in": "RPBE", "starting_structure": "a measured one from the Crystallography Open Database", "before_relaxation": {"space_group": "C2/c", "cell": {"a": 16.197, "b": 8.928, "c": 21.278, "beta": 97.88}, "sites": [["Pb", "8f", 0.0327, 0.1523, 0.9465], ["Pb", "8f", 0.0384, 0.2387, 0.1143], ["Pb", "8f", 0.1122, 0.4602, 0.5144], ["Pb", "8f", 0.1144, 0.3654, 0.6833], ["Pb", "8f", 0.1393, 0.2347, 0.2827], ["Pb", "8f", 0.1901, 0.0647, 0.5756], ["Pb", "8f", 0.2295, 0.1655, 0.8533], ["B", "8f", 0.2165, 0.0036, 0.716], ["O", "8f", 0.0158, 0.3455, 0.0181], ["O", "8f", 0.066, 0.0442, 0.0491], ["O", "8f", 0.1024, 0.2611, 0.5892], ["O", "8f", 0.1428, 0.4212, 0.1253], ["O", "8f", 0.1899, 0.1037, 0.1706], ["O", "8f", 0.2286, 0.0388, 0.279], ["O", "8f", 0.2336, 0.1463, 0.6986], ["Br", "4c", 0.25, 0.25, 0], ["Br", "4e", 0, 0.9516, 0.25], ["Br", "8f", 0.0765, 0.4611, 0.8505], ["Br", "8f", 0.1693, 0.1418, 0.417]]}}, "measured": ["The calculation began from the structure of COD 4336254 (Dong et al., Inorganic Chemistry, 2013, doi:10.1021/ic401655h)."], "notes_on_the_results": {"notes": ["Relaxed Pb₇O₄(BO₃)Br₃: space group C2/c, 72 atoms in the primitive cell, 25.82 Å³ per atom, 6.48 g/cm³", "Neighbours: Pb1 has 4 O at 2.39 to 2.54 Å, 8 Pb at 3.70 to 4.12 Å and 3 Br (1 at 3.74, 1 at 3.92 and 1 at 3.96 Å). Pb2 and Pb6 have 3 O at 2.30 to 2.50 Å, 3 Br at 3.53 to 3.79 Å and 1 Pb at 3.70 to 3.75 Å [more O from 3.11 Å]. Pb3 has 4 O at 2.38 to 2.59 Å, 5 Pb at 3.73 to 3.98 Å and 1 Br at 3.75 Å [1 more Br at 3.87 Å]. Pb4 has 2 O at 2.25 and 2.32 Å (83° apart) and 1 Br at 3.02 Å [PbO₂Br trigonal pyramid; 1 more O at 3.04 Å]. Pb5 has 3 O (1 at 2.37, 1 at 2.53 and 1 at 2.59 Å) and 2 Br at 3.07 and 3.24 Å [1 more Br at 3.79 Å]. Pb7 has 3 O (1 at 2.25, 1 at 2.44 and 1 at 2.47 Å) and 2 Br at 3.40 and 3.48 Å. B has 3 O (1 at 1.38, 1 at 1.40 and 1 at 1.41 Å). O1 and O3 have 4 Pb at 2.25 to 2.54 Å. O2 and O4 have 4 Pb at 2.25 to 2.59 Å. O5, O6 and O7 have 1 B at 1.38 to 1.41 Å and 2 Pb at 2.37 to 2.59 Å. Br1 has 8 Pb at 3.40 to 3.96 Å. Br2 has 4 Pb (2 at 3.24 and 2 at 3.79 Å, the nearest two 118° apart). Br3 and Br4 have 2 Pb (1 at 3.02 to 3.07 and 1 at 3.48 to 3.53 Å) (74 to 79° apart). The shortest Pb–B distance is 2.89 Å.", "DFT ends in this structure from a learned potential's guess, which lay near the starting structure.", "Formation energy: −1.247 eV per atom, from fcc Pb (space group Fm-3m), α-rhombohedral B (space group R-3m), O₂ molecules and solid Br₂ (space group Cmce).", "Magnetism: no moments survive from a start with parallel spins.", "Band gap (RPBE): 2.43 eV, indirect, from a point near k = (0.33, 0.39, 0.17) to Γ. At their nearest, the two edges' k-points lie 0.30 Å⁻¹ apart. The least direct gap is 2.46 eV, at Γ. Spin–orbit coupling, which is left out, may narrow this gap. In our tests on 186 insulators with lead, pooled over methods from PBE and r²SCAN to hybrids and G₀W₀, it took 0.3 eV off the gap in the median, and up to 1.4. Here k is in the reciprocal axes of the conventional cell."]}, "run_times": {"this_calculation": ["The learned potential PET-MAD, first guess at the structure, which DFT may not use (72 atoms): 17 s on 4 vCPUs (AMD EPYC).", "RPBE single point (72 atoms, 9 k-points, spin-polarised): 1.9 min on 16 vCPUs (Intel Xeon).", "RPBE relaxation, 3 runs (72 atoms): from 15 s (9 k-points, 2 steps) to 3.4 min (9 k-points, 12 steps) on 16 vCPUs, summing to 4.1 min.", "RPBE single point with band energies, 2 runs (72 atoms, 9 k-points): 40 s (bands at 20 k-points) and 61 s (bands at 37 k-points) on 16 vCPUs (AMD EPYC).", "Together these used 2.1 vCPU-hours."]}}